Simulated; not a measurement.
{"formula": "CaGa2O4", "space_group": "Ama2", "property": "refractive index and optical absorption", "method": {"name": "r²SCAN by independent particles, moved to HSE06's gap, without excitons, local fields, phonons or spin–orbit coupling", "program": "dft", "known_error": "In our tests on 54 crystals with direct gaps over 1.2 eV, it missed the refractive index measured below the gap by 3% on average, while Abbe numbers were about a quarter too high, and absorption near the edge was often only half the measured."}, "notes": ["The remaining notes are on the crystal's structure and ground state.", "The gap in r²SCAN is typically 20 to 30% too narrow, by our tests."], "values": {"refractive_index_at_long_wavelengths": 1.74, "electronic_permittivity": 3.04, "refractive_index_at_589_nm": 1.77, "refractive_index_at_589_nm_by_polarisation": {"along a": 1.75, "along b": 1.77, "along c": 1.79}, "birefringence_at_long_wavelengths": 0.043, "birefringence_at_589_nm": 0.044, "abbe_number": 40, "onset_of_direct_absorption_at_1_per_μm_eV": 4.68, "onset_above_band_gap_eV": 0.31, "onset_of_direct_absorption_at_10_per_μm_eV": 5.36, "direct_absorption_at_589_nm_per_μm": 0, "efficiency_of_an_ideal_solar_cell_0.5_μm_thick_by_direct_absorption_percent": 0.0}, "measured": ["Measured on Ca(GaO2)2 (phase not stated): refractive index 1.778 (at 589 nm, greatest principal value).", "Measured on Ca(GaO2)2 (phase not stated): refractive index 1.751 (at 589 nm, least principal value)."], "structure": {"cell": {"a": 8.401, "b": 8.631, "c": 5.279}, "sites": [["Ca", "4b", 0.25, 0.0184, 0], ["Ga", "8c", 0.0525, 0.1807, 0.4501], ["O", "4a", 0, 0, 0.2836], ["O", "4b", 0.25, 0.2362, 0.323], ["O", "8c", 0.0662, 0.1675, 0.7941]], "relaxed_in": "r²SCAN", "starting_structure": "a calculated one from the Open Quantum Materials Database"}, "ground_state": {"method": "r²SCAN", "program": "dft", "energy_above_hull_meV_per_atom": 53, "magnetic_order": "none"}, "notes_on_the_results": {"notes": ["Every transition is moved up by 1.11 eV, which makes the least direct gap 4.36 eV, as in HSE06. That is also its band gap.", "The transition across r²SCAN's least direct gap, at Γ, is weak: its Kane energy 2|p|²/m is 0.81 eV, as a mean over polarisations (2.4 along a, 0.00 along b and 0.00 along c). The first transition at that point whose mean Kane energy is 1 eV or more lies 0.47 eV higher.", "Direct absorption that is under 1 per μm, but can still matter in a thick piece, begins at the least direct gap of 4.36 eV.", "Some polarisation reaches 1 per μm at 4.40 eV, and at 4.97 eV all of them do, a spread of 0.57 eV. By axis, it is first reached at 4.40 eV along a, 4.83 eV along b and 4.97 eV along c.", "Up to 11 eV, the mean ε₂, smoothed, has peaks of 2.6 at 8.3 eV and 3.1 at 9.6 eV.", "The onsets share the error of HSE06's gap. In our tests on crystals other than halides to which it gave 4 to 6 eV, HSE06 missed 14 measured band gaps by 0.4 eV on average, nearly always too narrow, and 28 edges of absorption by as much, either way.", "The remaining notes are on the crystal's structure and ground state.", "The crystal lies 53 meV per atom above another structure of this formula, a measured one (COD 2002270) in space group Pna2_1."]}, "run_times": {"this_property": ["HSE06 single point with band energies (14 atoms, 32 k-points, bands at 1 k-point): 36 s on 16 vCPUs (AMD EPYC).", "r²SCAN single point with independent-particle optics, 2 runs (14 atoms, 96 k-points): 21 s (1 k-point for the optics, 33 empty bands) and 3.2 min (52 empty bands) on 4 vCPUs (AMD EPYC).", "Together these used 24 vCPU-minutes."]}}